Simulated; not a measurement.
{"material": "amorphous SiO₂/largely crystalline HfO₂ with an oxide layer of 50% P and 50% Y", "family": "dipole layers between amorphous silica and largely crystalline hafnia", "design": {"dopant": "P", "codopant": "Y", "share": 50}, "added_cations_1e14_per_cm2": {"P": 3.63, "Y": 3.63}, "method": "Learned potentials made this structure. NEP89 quenched the two films, and PET-MAD relaxed them, and then, with every mass set to 25 u, melted the middle of the stack at 5000 K, held it at 3200 K for 4.5 ps, cooled it to 1400 K in 9 ps and then to 100 K, and relaxed it. r²SCAN at 500 eV (PAW, Γ point, dipole correction) then relaxed it for up to 12 steps, towards 0.12 eV/Å. Atoms tagged 0 stayed where the potentials put them, and those tagged 2 moved as one body. A threshold shift is the vacuum step of a blank, which is the same stack with a layer of HfO₂, less this stack's. In trials with P alone, no chain of bonds joined the silica to the hafnia in 3 of 16 cells. The shift of such a cell is that of two separate faces with the oxide between them, and not of a bonded gate stack.", "check_against_measurements": "This method missed its check: for six elements, differences between mean shifts were 0.32 V off, where 0.25 was allowed and predicting no change gives 0.44. That supports a large change's direction, and not its size. The other quantities are unchecked. No measured shift was compared for P. Measured with Y alone, in other stacks: −0.14 V for 0.1 nm of its oxide, and −0.22 V for 0.7 nm (Zheng et al., IEEE Transactions on Electron Devices, 2022).", "limits": "There is no silicon channel, gate metal or fixed charge, and the layer was put at the interface by hand. The potentials have no explicit long-range electrostatics. PET-MAD's energies favour large dipoles more than r²SCAN's do, so it probably exaggerates differences between layers. The slab's free faces can set its gap.", "note": "This is one small glass. Its step scatters by about 0.8 V from glass to glass, so only the mean of many is a prediction. A state's shares are as the DFT code divides it among the atoms, and another division would give other shares.", "caution": "Some of these results are doubtful; see the notes after them.", "zero_of_the_shifts": "The blank only adds HfO₂ to HfO₂, which should shift nothing, yet its vacuum step lies 0.26 ± 0.05 V from that of the stack with no layer, for an unknown cause. So the zero of these shifts is unsure by about that much, and those from the blank were mostly more negative than the measured ones.", "threshold_shift_of_all_cells_V": {"mean": -0.352, "standard_error": 0.103, "cells": 126, "mean_from_the_stack_with_no_layer": -0.091}, "r2SCAN": {"vacuum_step_hafnia_less_silica_eV": -0.551, "slab_gap_eV": 4.511, "highest_filled_state_shares": {"O": 0.94, "Si": 0.0, "Hf": 0.04, "P": 0.0, "Y": 0.01}, "lowest_empty_state_shares": {"O": 0.39, "Si": 0.0, "Hf": 0.61, "P": 0.0, "Y": 0.0}, "threshold_shift_V": -0.223, "largest_force_left_eV_per_angstrom": 0.103, "dopants": {"P": {"effective_coordination_number": 3.93, "oxygen_bond_angstrom": 1.539, "share_of_its_oxygens_on_Si": 0.12, "share_of_its_oxygens_on_Hf": 0.5}, "Y": {"effective_coordination_number": 4.98, "oxygen_bond_angstrom": 2.239, "share_of_its_oxygens_on_Si": 0.35, "share_of_its_oxygens_on_Hf": 0.4}}, "Si_O_Si_bridges": 43, "oxygens_on_one_Si": 10, "O_O_bonds": 0}, "structure_from_the_learned_potentials": {"cell_angstrom": [10.5, 10.5, 30.0], "elements": "O O O O O O Si O O O O Si O Si O O O O O O Si Si O O O Si O O Si Si O O Si O O O Si Si O O O Si O Si O Si O O O O O Si Si Si O O Si Si O Si O Si O Si O O O Si O O O Si O O O Hf O O O Hf Hf Hf O O O Hf Hf O O O O O O O O O O O Hf O O Hf O Hf O Hf O O Hf Hf O O Hf O O Hf Hf Hf O O O O O Hf Hf Hf O O O O O O Hf O O O Hf Hf O O Hf Hf O O O O O O O P O O Y Y O O O Y O O O O O P P O Y P", "tags": "100011010110110101000100011010111101001101001011100110001101101100100010121122221211212212122221111112212112212121122112222121111212211211122212111111111111111111111111", "positions_angstrom": [[1.979, 7.75, 12.996], [0.661, 9.747, 8.409], [6.392, 0.08, 6.144], [7.056, 6.276, 8.034], [8.693, 9.561, 10.169], [6.622, 4.551, 10.065], [3.548, 4.322, 8.656], [8.833, 0.856, 11.984], [1.014, 5.761, 5.786], [3.436, 1.794, 16.514], [3.641, 6.747, 14.938], [2.032, 4.522, 6.085], [4.864, 3.899, 11.925], [7.043, 9.711, 10.076], [0.21, 8.219, 6.291], [8.695, 2.254, 9.756], [8.786, 9.761, 7.134], [3.583, 5.281, 9.953], [6.623, 9.384, 8.558], [3.448, 2.837, 9.303], [7.683, 5.137, 8.964], [3.521, 7.357, 13.474], [4.848, 4.446, 7.686], [6.923, 8.059, 6.208], [3.56, 4.6, 5.433], [10.336, 5.957, 9.776], [0.293, 0.654, 14.082], [0.083, 6.417, 8.197], [1.613, 10.125, 9.652], [8.781, 2.547, 8.158], [4.051, 6.356, 12.285], [2.326, 4.402, 12.187], [9.754, 10.288, 11.174], [2.052, 8.949, 10.655], [0.452, 0.403, 6.03], [10.418, 5.377, 12.977], [10.4, 6.648, 6.587], [6.131, 1.59, 6.711], [0.348, 4.523, 10.495], [7.136, 8.609, 13.685], [1.228, 3.154, 5.636], [0.721, 4.278, 12.078], [7.602, 1.926, 7.27], [0.953, 1.858, 6.597], [0.488, 7.012, 10.795], [5.069, 4.354, 6.08], [8.741, 5.903, 9.94], [6.267, 8.881, 11.215], [7.192, 2.875, 11.975], [2.431, 1.623, 7.206], [10.278, 2.245, 7.651], [7.424, 1.815, 15.719], [7.822, 1.737, 11.029], [3.51, 1.493, 8.398], [5.62, 2.829, 5.759], [5.017, 1.381, 7.865], [5.925, 9.252, 12.806], [6.497, 4.332, 11.691], [8.871, 6.285, 6.101], [3.672, 5.006, 11.552], [0.545, 0.532, 10.512], [7.275, 6.494, 6.442], [6.891, 5.414, 12.763], [1.117, 8.167, 11.716], [2.263, 4.556, 7.697], [8.531, 4.134, 8.026], [6.705, 0.789, 10.357], [10.399, 9.663, 6.963], [6.222, 5.468, 5.687], [3.064, 0.186, 9.208], [10.361, 9.15, 12.187], [7.186, 9.444, 7.023], [7.476, 9.263, 20.381], [4.049, 10.276, 24.555], [3.957, 4.47, 17.328], [9.452, 2.428, 20.198], [9.285, 2.63, 22.553], [7.545, 7.836, 24.509], [7.551, 10.279, 24.558], [5.796, 3.877, 24.137], [10.492, 5.365, 19.268], [7.548, 1.219, 23.032], [0.598, 1.518, 20.91], [5.054, 1.358, 18.704], [4.046, 2.583, 24.504], [2.127, 3.179, 20.582], [4.051, 6.463, 23.031], [9.298, 0.099, 22.744], [7.325, 7.535, 16.666], [4.045, 5.026, 24.563], [3.947, 1.274, 20.962], [2.291, 2.623, 22.552], [0.551, 5.023, 24.567], [9.293, 7.877, 22.552], [5.8, 0.1, 22.74], [7.652, 0.287, 15.381], [0.412, 6.913, 20.676], [7.62, 6.744, 20.99], [2.382, 7.51, 20.064], [7.576, 1.795, 20.769], [0.98, 6.216, 15.079], [5.8, 9.128, 24.13], [5.794, 2.627, 22.549], [5.951, 8.004, 20.449], [7.546, 5.028, 24.567], [9.029, 8.115, 20.448], [5.848, 3.822, 18.951], [0.541, 2.581, 24.508], [9.295, 3.878, 24.142], [3.377, 0.169, 19.396], [5.8, 5.348, 22.747], [4.178, 6.696, 20.864], [7.548, 6.466, 23.037], [0.344, 4.814, 17.398], [3.482, 6.966, 18.412], [2.302, 9.125, 24.13], [0.552, 6.46, 23.035], [5.102, 2.734, 17.229], [2.148, 5.109, 19.523], [2.307, 7.872, 22.545], [7.54, 2.585, 24.51], [4.055, 7.834, 24.503], [9.299, 5.351, 22.755], [5.655, 2.425, 20.35], [4.048, 1.214, 23.03], [9.086, 3.714, 17.002], [10.17, 2.156, 18.033], [4.072, 3.849, 20.682], [2.101, 9.398, 20.175], [0.556, 7.831, 24.502], [8.903, 4.09, 19.122], [2.299, 5.345, 22.745], [9.299, 9.13, 24.135], [0.262, 3.988, 20.714], [7.253, 2.337, 17.272], [0.549, 10.272, 24.56], [4.37, 5.256, 19.195], [1.52, 1.725, 17.143], [2.358, 2.099, 18.912], [2.296, 0.097, 22.741], [0.547, 1.213, 23.034], [2.297, 3.877, 24.137], [10.209, 9.147, 16.478], [5.8, 7.876, 22.545], [8.69, 2.711, 15.293], [4.688, 9.234, 19.616], [9.408, 7.342, 14.114], [8.773, 6.814, 18.663], [1.562, 10.236, 17.706], [1.069, 1.945, 13.95], [10.011, 9.35, 19.025], [0.39, 2.844, 12.81], [2.442, 6.062, 16.689], [7.293, 6.591, 14.567], [6.217, 6.642, 18.776], [4.5, 8.626, 13.274], [2.521, 1.732, 13.51], [9.196, 9.634, 14.558], [9.13, 5.218, 15.17], [5.718, 0.341, 12.939], [1.119, 7.72, 18.06], [5.899, 2.396, 15.227], [7.504, 5.155, 17.152], [0.418, 9.096, 17.816], [10.174, 6.028, 14.404], [1.043, 2.679, 15.315], [4.668, 1.995, 13.492], [7.458, 6.541, 17.808]]}, "structure_after_r2SCAN": {"cell_angstrom": [10.5, 10.5, 30.0], "elements": "O O O O O O Si O O O O Si O Si O O O O O O Si Si O O O Si O O Si Si O O Si O O O Si Si O O O Si O Si O Si O O O O O Si Si Si O O Si Si O Si O Si O Si O O O Si O O O Si O O O Hf O O O Hf Hf Hf O O O Hf Hf O O O O O O O O O O O Hf O O Hf O Hf O Hf O O Hf Hf O O Hf O O Hf Hf Hf O O O O O Hf Hf Hf O O O O O O Hf O O O Hf Hf O O Hf Hf O O O O O O O P O O Y Y O O O Y O O O O O P P O Y P", "tags": "100011010110110101000100011010111101001101001011100110001101101100100010121122221211212212122221111112212112212121122112222121111212211211122212111111111111111111111111", "positions_angstrom": [[2.016, 7.798, 12.912], [0.661, 9.747, 8.409], [6.392, 0.08, 6.144], [7.056, 6.276, 8.034], [8.704, 9.581, 10.11], [6.603, 4.512, 10.004], [3.548, 4.322, 8.656], [8.818, 0.815, 11.959], [1.014, 5.761, 5.786], [3.714, 1.946, 15.851], [3.774, 6.804, 14.774], [2.032, 4.522, 6.085], [4.87, 3.893, 11.887], [7.058, 9.746, 10.052], [0.21, 8.219, 6.291], [8.734, 2.233, 9.745], [8.786, 9.761, 7.134], [3.593, 5.306, 9.916], [6.623, 9.384, 8.558], [3.448, 2.837, 9.303], [7.683, 5.137, 8.964], [3.566, 7.415, 13.33], [4.848, 4.446, 7.686], [6.923, 8.059, 6.208], [3.56, 4.6, 5.433], [10.335, 5.952, 9.744], [0.233, 0.682, 13.975], [0.083, 6.417, 8.197], [1.619, 10.135, 9.638], [8.781, 2.547, 8.158], [4.067, 6.382, 12.174], [2.341, 4.38, 12.104], [9.764, 10.299, 11.117], [2.056, 8.925, 10.582], [0.452, 0.403, 6.03], [10.417, 5.291, 12.735], [10.4, 6.648, 6.587], [6.131, 1.59, 6.711], [0.417, 4.498, 10.297], [7.134, 8.611, 13.584], [1.228, 3.154, 5.636], [0.757, 4.212, 11.867], [7.602, 1.926, 7.27], [0.953, 1.858, 6.597], [0.492, 6.992, 10.768], [5.069, 4.354, 6.08], [8.743, 5.886, 9.948], [6.269, 8.916, 11.165], [7.273, 2.91, 11.932], [2.431, 1.623, 7.206], [10.278, 2.245, 7.651], [7.612, 1.964, 15.363], [7.839, 1.74, 11.014], [3.51, 1.493, 8.398], [5.62, 2.829, 5.759], [5.017, 1.381, 7.865], [5.932, 9.314, 12.741], [6.485, 4.296, 11.635], [8.871, 6.285, 6.101], [3.7, 4.998, 11.508], [0.558, 0.553, 10.484], [7.275, 6.494, 6.442], [6.898, 5.443, 12.625], [1.123, 8.17, 11.652], [2.263, 4.556, 7.697], [8.531, 4.134, 8.026], [6.715, 0.82, 10.316], [10.399, 9.663, 6.963], [6.222, 5.468, 5.687], [3.064, 0.186, 9.208], [10.378, 9.159, 12.108], [7.186, 9.444, 7.023], [7.734, 9.47, 19.959], [4.271, 10.477, 24.081], [4.156, 4.626, 16.938], [9.672, 2.579, 19.79], [9.507, 2.83, 22.08], [7.767, 8.037, 24.036], [7.773, 10.48, 24.084], [6.018, 4.078, 23.664], [10.674, 5.511, 18.876], [7.77, 1.42, 22.559], [0.85, 1.673, 20.418], [5.278, 1.575, 18.234], [4.269, 2.784, 24.031], [2.374, 3.334, 20.085], [4.273, 6.664, 22.558], [9.52, 0.3, 22.27], [7.631, 7.805, 16.309], [4.268, 5.227, 24.089], [4.142, 1.477, 20.478], [2.513, 2.824, 22.079], [0.773, 5.224, 24.094], [9.515, 8.078, 22.078], [6.022, 0.301, 22.267], [7.687, 0.403, 15.178], [0.622, 7.069, 20.27], [7.841, 6.944, 20.523], [2.592, 7.658, 19.644], [7.787, 1.957, 20.33], [1.102, 6.193, 14.738], [6.023, 9.329, 23.656], [6.016, 2.828, 22.076], [6.188, 8.243, 19.997], [7.768, 5.229, 24.093], [9.266, 8.308, 20.016], [6.105, 4.041, 18.537], [0.763, 2.782, 24.034], [9.517, 4.079, 23.668], [3.64, 0.34, 18.916], [6.022, 5.548, 22.274], [4.419, 6.902, 20.415], [7.77, 6.667, 22.564], [0.533, 4.928, 17.035], [3.718, 7.151, 17.999], [2.524, 9.326, 23.657], [0.774, 6.661, 22.561], [5.332, 2.958, 16.804], [2.352, 5.303, 19.063], [2.529, 8.073, 22.072], [7.763, 2.786, 24.037], [4.277, 8.035, 24.029], [9.522, 5.552, 22.282], [5.883, 2.624, 19.894], [4.27, 1.415, 22.556], [9.258, 3.84, 16.595], [10.421, 2.28, 17.559], [4.288, 4.041, 20.221], [2.401, 9.554, 19.701], [0.779, 8.032, 24.028], [9.093, 4.213, 18.707], [2.522, 5.546, 22.271], [9.521, 9.331, 23.662], [0.503, 4.126, 20.273], [7.484, 2.564, 16.904], [0.771, 10.473, 24.087], [4.624, 5.466, 18.768], [1.696, 1.849, 16.678], [2.636, 2.29, 18.356], [2.518, 0.298, 22.268], [0.769, 1.414, 22.561], [2.519, 4.078, 23.664], [10.402, 9.198, 16.122], [6.023, 8.077, 22.072], [8.936, 2.746, 14.923], [5.01, 9.492, 19.097], [9.49, 7.321, 13.818], [9.02, 6.964, 18.252], [1.784, 10.368, 17.233], [1.055, 1.889, 13.614], [10.277, 9.549, 18.636], [0.356, 2.752, 12.471], [2.534, 6.134, 16.419], [7.376, 6.57, 14.371], [6.444, 6.885, 18.351], [4.475, 8.722, 13.126], [2.429, 1.519, 13.072], [9.136, 9.616, 14.394], [9.257, 5.236, 14.924], [5.76, 0.394, 12.929], [1.332, 7.86, 17.698], [6.153, 2.659, 14.873], [7.636, 5.392, 16.73], [0.649, 9.231, 17.424], [10.274, 6.031, 14.114], [1.226, 2.788, 14.878], [4.498, 1.865, 13.652], [7.693, 6.767, 17.411]]}, "notes_on_the_results": {"known_limit": "The melt's height was fixed by an assumed volume for each oxide, mostly near its crystal's, so the added thickness largely repeats that input, and says little about which volumes suit a glass. Also, the blank's own HfO₂ opens about two Si–O–Si bridges a cell, and leaves about four more oxygens on one Si, so a gain in bridges against the blank needn't mean that a layer makes any. "}, "run_times": ["melt and quench of 2 cells with the learned potential PET-MAD, 64 runs (168 atoms): 2,067 to 4,628 s each on 4 vCPUs (AMD EPYC, Intel Xeon).", "r²SCAN relaxation, 128 runs (168 atoms): 126 to 1,154 s each on 16 vCPUs (AMD EPYC, Intel Xeon).", "HSE06 single point, 4 runs (168 atoms): 426 to 1,003 s each on 16 vCPUs (AMD EPYC, Intel Xeon)."]}